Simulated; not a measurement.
{"formula": "Ba2CoMoO6", "space_group": "Fm-3m", "property": "quasiparticle band gap", "method": {"name": "G₀W₀ from r²SCAN, without phonons or spin–orbit coupling, but for the values that name the coupling", "program": "VASP 6.6.1", "known_error": "In our tests on 16 magnetic insulators of 3d metals, G₀W₀ from r²SCAN missed the measured gap, mostly an optical one, by 0.35 eV on average and by 1.1 at worst, and was usually too narrow."}, "notes": ["The d orbitals of Co are filled as in the ground state, but neither r²SCAN nor G₀W₀ has a U.", "Whether the gap is direct is judged in the zone of the magnetic cell, which is twice as large as the crystal's primitive cell and folds its bands.", "VASP gives the quasiparticle levels, in the ground state's magnetic order, and our own scripts extrapolate them in k-points and basis and interpolate them between k-points.", "The remaining notes are on the crystal's structure and ground state.", "r²SCAN+U can choose the wrong magnetic order, or give one to a crystal that really has none."], "structure": {"cell": {"a": 8.104}, "sites": [["Ba", "8c", 0.25, 0.25, 0.25], ["Co", "4a", 0, 0, 0], ["Mo", "4b", 0.5, 0.5, 0.5], ["O", "24e", 0.2623, 0, 0]], "relaxed_in": "r²SCAN+U (U = 2.3 eV on Co and 2.7 eV on Mo)", "starting_structure": "a measured one from the Crystallography Open Database"}, "values": {"band_gap_eV": 1.66, "gap_type": "indirect", "least_direct_gap_eV": 1.86, "numerical_error_eV": 0.19, "band_gap_with_spin_orbit_eV": 1.66, "band_gap_in_r²SCAN_eV": 0.94, "quasiparticle_weight_at_valence_top": 0.6, "quasiparticle_weight_at_conduction_bottom": 0.66}, "ground_state": {"method": "r²SCAN+U", "program": "our DFT code", "energy_above_hull_meV_per_atom": 0, "band_gap_eV": 2.19, "magnetic_order": "antiferromagnetic"}, "notes_on_the_results": {"notes": ["By their charge within the atoms' spheres, the states at the top are 75% Co d and 16% O p, and those at the bottom 49% Co d and 23% Mo d. In these runs r²SCAN's own gap is 0.94 eV. The electrons' permittivity ε∞, in the RPA on r²SCAN's orbitals, is 5.8 on the finest mesh. The quasiparticles' weights Z are 0.60 at the top and 0.66 at the bottom.", "Convergence: meshes of 3, 8 and 15 k-points, with the screening and the empty bands cut off at 100 eV, put the two edge states 1.89 eV apart. Extrapolating the mesh changes that by +0.03 eV, and extrapolating the basis by −0.27 eV. These steps are numerical, and only their sum is G₀W₀'s gap. The basis's effect was found on a coarse mesh, in the chemical cell with parallel spins, with cutoffs of up to 400 eV, and carried to these states by a fit on their orbitals. The gap's numerical error is about ±0.19 eV, mostly from the basis.", "With spin–orbit coupling and the spins along c, the gap is 1.66 eV. The shifts are those of like states in self-consistent r²SCAN+U, at the edges' k-points and others near them in energy. That run has a U of 4 eV, starts from the collinear filling of the d orbitals, and tries no other."]}, "run_times": {"this_property": ["Our DFT code, r²SCAN+U single point with band energies (20 atoms, 200 k-points, bands at 5 k-points, spin-polarised): 29 s on 16 vCPUs (AMD EPYC)."]}}